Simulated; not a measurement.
{"formula": "ZrAu2", "space_group": "I4/mmm", "property": "relaxed structure and ground state", "method": {"name": "LDA", "program": "dft", "in_general": "The crystal is relaxed with density functional theory in a plane-wave PAW code, using LDA, the local density approximation, with spin. DFT starts from a learned potential's guess (PET-MAD or PET-OMat) where that lies near the starting structure, and from the starting structure too where the guess goes far. A few collinear magnetic orders are tried wherever a moment survives, and the relaxation keeps the starting symmetry unless such an order lowers it. All this is at 0 K, for perfectly ordered crystals, without zero-point energy, spin–orbit coupling, a Hubbard U or long-range dispersion forces.", "caveats": ["Its PAW files were made for PBE, and in tests two programs' LDA formation energies typically differed by 0.01 eV per atom, and by 0.02 in oxides."]}, "values": {"volume_Å3_per_atom": 17.84, "density_g_per_cm3": 15.05, "formation_energy_eV_per_atom": -0.665, "band_gap_eV": 0.0, "magnetic_order": "none"}, "structure": {"cell": {"a": 3.517, "c": 8.655}, "sites": [["Zr", "2a", 0, 0, 0], ["Au", "4e", 0, 0, 0.3312]], "relaxed_in": "LDA", "starting_structure": "a calculated one from the Materials Project", "before_relaxation": {"space_group": "I4/mmm", "cell": {"a": 3.57, "c": 8.831}, "sites": [["Zr", "2a", 0, 0, 0], ["Au", "4e", 0, 0, 0.3317]]}}, "notes_on_the_results": {"notes": ["Relaxed ZrAu₂: space group I4/mmm, 3 atoms in the primitive cell, 17.84 Å³ per atom, 15.05 g/cm³", "Neighbours: Zr has 10 Au (2 at 2.87 and 8 at 2.88 Å) and 4 Zr at 3.52 Å. Au has 5 Au (4 at 2.86 and 1 at 2.92 Å) and 5 Zr (1 at 2.87 and 4 at 2.88 Å).", "Formation energy: −0.665 eV per atom, from ω-Zr (space group P6/mmm; LDA puts this form 15 meV per atom lower than hcp Zr) and fcc Au (space group Fm-3m).", "Magnetism: no moments. No lower state came from starting with parallel or opposed spins.", "Band gap (LDA): none, so it is a metal. The density of states at the Fermi level, averaged over about 0.1 eV, is 0.53 per eV per atom."]}, "run_times": {"this_calculation": ["LDA single point, 8 runs: from 3 s (3 atoms, 576 k-points, light settings) to 8 s (6 atoms, 288 k-points, spin-polarised, light settings) on 4 vCPUs (AMD EPYC), summing to 40 s.", "LDA relaxation, 2 runs (3 atoms): 6 s (864 k-points, 6 steps) and 13 s (4,000 k-points, 5 steps) on 4 vCPUs (AMD EPYC).", "LDA single point with band energies (3 atoms, 864 k-points, bands at 348 k-points): 6 s on 4 vCPUs (AMD EPYC).", "Together these used 4.3 vCPU-minutes."]}}